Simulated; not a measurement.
{"series": "Ions by the loss of X from CoCl2X, in the gas", "what_changes": "the ligand X", "about": "These values are gathered from the members' own records, and the series may have further members that aren't given here. A pair of members is compared in the methods that have both. The methods disagree on it if two put it in opposite orders, each by more than any stated margin, and it's otherwise too close to tell if one is within that margin. Signs are counted likewise. A percentage is null where the mean size is within the margin. Agreement between methods doesn't show that they're right.", "quantities": [{"quantity": "the threshold at 0 K of dissociative attachment, with the electron on what is lost, in eV", "methods_and_checks": ["A threshold is the least energy that an electron has to bring for the parts at rest, with no barrier or resonance calculated, and a negative one means that the step gives out energy. Single points in PySCF, in a triple-zeta basis with diffuse functions (quadruple zeta for CCSD(T)), on ωB97X-D3(BJ) structures, with a shared spin–orbit shift and, unless the value is vertical, zero-point energy. A member may never have been made. Each ion has the lowest form that any start reached. Other isomers weren't searched for, and may lie lower. Thresholds of attachment aren't checked against measurements."], "members": [{"member": "e⁻ + CoHCl2 → CoCl2 + H⁻ (X = H)", "note": "In the reference determinant of CCSD(T), CoHCl2 is a mixture of spins (⟨S²⟩ is 2.32, against 2.00 for a pure triplet), which makes CCSD(T) and B2GP-PLYP-D3(BJ) less sure.", "ωB97M-V": 0.32, "PBE0-D3(BJ)": 0.56, "r²SCAN-D4": 0.89, "B2GP-PLYP-D3(BJ)": 0.32, "CCSD(T)": 0.52}, {"member": "e⁻ + CoFCl2 → CoCl2 + F⁻ (X = F)", "ωB97M-V": -0.7, "PBE0-D3(BJ)": -0.37, "r²SCAN-D4": 0.19, "B2GP-PLYP-D3(BJ)": -0.73, "CCSD(T)": -0.45}, {"member": "e⁻ + CoCl3 → CoCl2 + Cl⁻ (X = Cl)", "ωB97M-V": -1.98, "PBE0-D3(BJ)": -1.58, "r²SCAN-D4": -1.04, "B2GP-PLYP-D3(BJ)": -1.86, "CCSD(T)": -1.7}, {"member": "e⁻ + CoCl2Br → CoCl2 + Br⁻ (X = Br)", "ωB97M-V": -2.25, "PBE0-D3(BJ)": -1.84, "r²SCAN-D4": -1.3, "B2GP-PLYP-D3(BJ)": -2.08, "CCSD(T)": -1.99}, {"member": "e⁻ + CoCl2(NH2) → CoCl2 + NH2⁻ (X = NH2, amido)", "note": "In B2GP-PLYP-D3(BJ), CoCl2(NH2) slid away from the electronic state that it started in.", "ωB97M-V": 0.57, "PBE0-D3(BJ)": 0.95, "r²SCAN-D4": 1.4, "B2GP-PLYP-D3(BJ)": 0.36, "CCSD(T)": 0.71}, {"member": "e⁻ + CoCl2(OH) → CoCl2 + OH⁻ (X = OH, hydroxo)", "ωB97M-V": 0.02, "PBE0-D3(BJ)": 0.37, "r²SCAN-D4": 0.89, "B2GP-PLYP-D3(BJ)": 0.01, "CCSD(T)": 0.25}], "agreement": {"margin": 0.05, "all methods": {"on_each_member's_sign": {"agree": 4, "disagree": 1, "too_close_to_tell": 1}, "on_each_pair's_order": {"agree": 13, "disagree": 0, "too_close_to_tell": 2}}, "PBE0-D3(BJ) against ωB97M-V": {"on_each_member's_sign": {"agree": 5, "disagree": 0, "too_close_to_tell": 1}, "on_each_pair's_order": {"agree": 15, "disagree": 0}, "mean_difference": 0.352, "mean_absolute_difference_as_percent_of_the_mean_size": 36.1, "mean_absolute_difference_in_changes_between_members_as_percent_of_their_mean_size": 5.0}, "r²SCAN-D4 against ωB97M-V": {"on_each_member's_sign": {"agree": 4, "disagree": 1, "too_close_to_tell": 1}, "on_each_pair's_order": {"agree": 14, "disagree": 0, "too_close_to_tell": 1}, "mean_difference": 0.842, "mean_absolute_difference_as_percent_of_the_mean_size": 86.5, "mean_absolute_difference_in_changes_between_members_as_percent_of_their_mean_size": 10.4}, "B2GP-PLYP-D3(BJ) against ωB97M-V": {"on_each_member's_sign": {"agree": 5, "disagree": 0, "too_close_to_tell": 1}, "on_each_pair's_order": {"agree": 14, "disagree": 0, "too_close_to_tell": 1}, "mean_difference": 0.00667, "mean_absolute_difference_as_percent_of_the_mean_size": 9.2, "mean_absolute_difference_in_changes_between_members_as_percent_of_their_mean_size": 10.9}, "CCSD(T) against ωB97M-V": {"on_each_member's_sign": {"agree": 5, "disagree": 0, "too_close_to_tell": 1}, "on_each_pair's_order": {"agree": 15, "disagree": 0}, "mean_difference": 0.227, "mean_absolute_difference_as_percent_of_the_mean_size": 23.3, "mean_absolute_difference_in_changes_between_members_as_percent_of_their_mean_size": 4.1}}}, {"quantity": "the threshold at 0 K of dissociative ionisation, in eV", "methods_and_checks": ["A threshold is the least energy that an electron has to bring for the parts at rest, with no barrier or resonance calculated, and a negative one means that the step gives out energy. Single points in PySCF, in a triple-zeta basis with diffuse functions (quadruple zeta for CCSD(T)), on ωB97X-D3(BJ) structures, with a shared spin–orbit shift and, unless the value is vertical, zero-point energy. A member may never have been made. Each ion has the lowest form that any start reached. Other isomers weren't searched for, and may lie lower. The check that follows covers only the members that are marked as within it. On 16 measured thresholds of dissociative ionisation (of halomethanes, three hydrides and three carbonyls), ωB97M-V is off by a mean of 0.25 eV (2.1%), which passes the limit of 3% that was set beforehand, as do its trends."], "members": [{"member": "e⁻ + CoHCl2 → CoCl2⁺ + H + 2 e⁻ (X = H)", "note": "In the reference determinant of CCSD(T), CoHCl2 is a mixture of spins (⟨S²⟩ is 2.32, against 2.00 for a pure triplet), which makes CCSD(T) and B2GP-PLYP-D3(BJ) less sure.", "ωB97M-V": 11.91, "PBE0-D3(BJ)": 11.53, "r²SCAN-D4": 11.53, "B2GP-PLYP-D3(BJ)": 11.46, "CCSD(T)": 11.85}, {"member": "e⁻ + CoFCl2 → CoCl2⁺ + F + 2 e⁻ (X = F)", "ωB97M-V": 13.46, "PBE0-D3(BJ)": 13.24, "r²SCAN-D4": 13.44, "B2GP-PLYP-D3(BJ)": 13.25, "CCSD(T)": 13.5}, {"member": "e⁻ + CoCl3 → CoCl2⁺ + Cl + 2 e⁻ (X = Cl)", "ωB97M-V": 12.43, "PBE0-D3(BJ)": 12.33, "r²SCAN-D4": 12.49, "B2GP-PLYP-D3(BJ)": 12.27, "CCSD(T)": 12.43}, {"member": "e⁻ + CoCl2Br → CoCl2⁺ + Br + 2 e⁻ (X = Br)", "ωB97M-V": 11.8, "PBE0-D3(BJ)": 11.81, "r²SCAN-D4": 11.99, "B2GP-PLYP-D3(BJ)": 11.78, "CCSD(T)": 11.89}, {"member": "e⁻ + CoCl2(NH2) → CoCl2⁺ + NH2 + 2 e⁻ (X = NH2, amido)", "note": "In B2GP-PLYP-D3(BJ), CoCl2(NH2) slid away from the electronic state that it started in.", "ωB97M-V": 12.07, "PBE0-D3(BJ)": 11.88, "r²SCAN-D4": 11.89, "B2GP-PLYP-D3(BJ)": 11.63, "CCSD(T)": 12.04}, {"member": "e⁻ + CoCl2(OH) → CoCl2⁺ + OH + 2 e⁻ (X = OH, hydroxo)", "ωB97M-V": 12.54, "PBE0-D3(BJ)": 12.34, "r²SCAN-D4": 12.47, "B2GP-PLYP-D3(BJ)": 12.37, "CCSD(T)": 12.64}], "agreement": {"margin": 0.05, "all methods": {"on_each_member's_sign": {"agree": 6, "disagree": 0}, "on_each_pair's_order": {"agree": 12, "disagree": 2, "too_close_to_tell": 1}}, "PBE0-D3(BJ) against ωB97M-V": {"on_each_member's_sign": {"agree": 6, "disagree": 0}, "on_each_pair's_order": {"agree": 13, "disagree": 1, "too_close_to_tell": 1}, "mean_difference": -0.18, "mean_absolute_difference_as_percent_of_the_mean_size": 1.5, "mean_absolute_difference_in_changes_between_members_as_percent_of_their_mean_size": 22.0}, "r²SCAN-D4 against ωB97M-V": {"on_each_member's_sign": {"agree": 6, "disagree": 0}, "on_each_pair's_order": {"agree": 12, "disagree": 2, "too_close_to_tell": 1}, "mean_difference": -0.0667, "mean_absolute_difference_as_percent_of_the_mean_size": 1.2, "mean_absolute_difference_in_changes_between_members_as_percent_of_their_mean_size": 34.3}, "B2GP-PLYP-D3(BJ) against ωB97M-V": {"on_each_member's_sign": {"agree": 6, "disagree": 0}, "on_each_pair's_order": {"agree": 13, "disagree": 2}, "mean_difference": -0.242, "mean_absolute_difference_as_percent_of_the_mean_size": 2.0, "mean_absolute_difference_in_changes_between_members_as_percent_of_their_mean_size": 28.7}, "CCSD(T) against ωB97M-V": {"on_each_member's_sign": {"agree": 6, "disagree": 0}, "on_each_pair's_order": {"agree": 14, "disagree": 0, "too_close_to_tell": 1}, "mean_difference": 0.0233, "mean_absolute_difference_as_percent_of_the_mean_size": 0.4, "mean_absolute_difference_in_changes_between_members_as_percent_of_their_mean_size": 11.4}}}, {"quantity": "the threshold at 0 K of dissociative attachment, with the electron on what remains, in eV", "methods_and_checks": ["A threshold is the least energy that an electron has to bring for the parts at rest, with no barrier or resonance calculated, and a negative one means that the step gives out energy. Single points in PySCF, in a triple-zeta basis with diffuse functions (quadruple zeta for CCSD(T)), on ωB97X-D3(BJ) structures, with a shared spin–orbit shift and, unless the value is vertical, zero-point energy. A member may never have been made. Each ion has the lowest form that any start reached. Other isomers weren't searched for, and may lie lower. Thresholds of attachment aren't checked against measurements."], "members": [{"member": "e⁻ + CoHCl2 → CoCl2⁻ + H (X = H)", "note": "In the reference determinant of CCSD(T), CoHCl2 is a mixture of spins (⟨S²⟩ is 2.32, against 2.00 for a pure triplet), which makes CCSD(T) and B2GP-PLYP-D3(BJ) less sure. In the reference determinant of B2GP-PLYP-D3(BJ), CoCl2⁻ is a mixture of spins (⟨S²⟩ is 2.17, against 2.00 for a pure triplet), which makes B2GP-PLYP-D3(BJ) less sure.", "ωB97M-V": -1.45, "PBE0-D3(BJ)": -1.28, "r²SCAN-D4": -0.95, "B2GP-PLYP-D3(BJ)": -1.86, "CCSD(T)": -1.24}, {"member": "e⁻ + CoFCl2 → CoCl2⁻ + F (X = F)", "note": "In the reference determinant of B2GP-PLYP-D3(BJ), CoCl2⁻ is a mixture of spins (⟨S²⟩ is 2.17, against 2.00 for a pure triplet), which makes B2GP-PLYP-D3(BJ) less sure.", "ωB97M-V": 0.1, "PBE0-D3(BJ)": 0.43, "r²SCAN-D4": 0.96, "B2GP-PLYP-D3(BJ)": -0.07, "CCSD(T)": 0.41}, {"member": "e⁻ + CoCl3 → CoCl2⁻ + Cl (X = Cl)", "note": "In the reference determinant of B2GP-PLYP-D3(BJ), CoCl2⁻ is a mixture of spins (⟨S²⟩ is 2.17, against 2.00 for a pure triplet), which makes B2GP-PLYP-D3(BJ) less sure.", "ωB97M-V": -0.92, "PBE0-D3(BJ)": -0.48, "r²SCAN-D4": 0.01, "B2GP-PLYP-D3(BJ)": -1.05, "CCSD(T)": -0.66}, {"member": "e⁻ + CoCl2Br → CoCl2⁻ + Br (X = Br)", "note": "In the reference determinant of B2GP-PLYP-D3(BJ), CoCl2⁻ is a mixture of spins (⟨S²⟩ is 2.17, against 2.00 for a pure triplet), which makes B2GP-PLYP-D3(BJ) less sure.", "ωB97M-V": -1.55, "PBE0-D3(BJ)": -1.0, "r²SCAN-D4": -0.49, "B2GP-PLYP-D3(BJ)": -1.54, "CCSD(T)": -1.21}, {"member": "e⁻ + CoCl2(NH2) → CoCl2⁻ + NH2 (X = NH2, amido)", "note": "In B2GP-PLYP-D3(BJ), CoCl2(NH2) slid away from the electronic state that it started in. In the reference determinant of B2GP-PLYP-D3(BJ), CoCl2⁻ is a mixture of spins (⟨S²⟩ is 2.17, against 2.00 for a pure triplet), which makes B2GP-PLYP-D3(BJ) less sure.", "ωB97M-V": -1.29, "PBE0-D3(BJ)": -0.93, "r²SCAN-D4": -0.59, "B2GP-PLYP-D3(BJ)": -1.69, "CCSD(T)": -1.05}, {"member": "e⁻ + CoCl2(OH) → CoCl2⁻ + OH (X = OH, hydroxo)", "note": "ωB97M-V is 0.36 eV from CCSD(T) for this value, so the main value is unsure. In the reference determinant of B2GP-PLYP-D3(BJ), CoCl2⁻ is a mixture of spins (⟨S²⟩ is 2.17, against 2.00 for a pure triplet), which makes B2GP-PLYP-D3(BJ) less sure.", "ωB97M-V": -0.81, "PBE0-D3(BJ)": -0.47, "r²SCAN-D4": -0.01, "B2GP-PLYP-D3(BJ)": -0.94, "CCSD(T)": -0.45}], "agreement": {"margin": 0.05, "all methods": {"on_each_member's_sign": {"agree": 3, "disagree": 1, "too_close_to_tell": 2}, "on_each_pair's_order": {"agree": 12, "disagree": 2, "too_close_to_tell": 1}}, "PBE0-D3(BJ) against ωB97M-V": {"on_each_member's_sign": {"agree": 6, "disagree": 0}, "on_each_pair's_order": {"agree": 13, "disagree": 1, "too_close_to_tell": 1}, "mean_difference": 0.365, "mean_absolute_difference_as_percent_of_the_mean_size": 35.8, "mean_absolute_difference_in_changes_between_members_as_percent_of_their_mean_size": 21.3}, "r²SCAN-D4 against ωB97M-V": {"on_each_member's_sign": {"agree": 4, "disagree": 0, "too_close_to_tell": 2}, "on_each_pair's_order": {"agree": 12, "disagree": 2, "too_close_to_tell": 1}, "mean_difference": 0.808, "mean_absolute_difference_as_percent_of_the_mean_size": 79.2, "mean_absolute_difference_in_changes_between_members_as_percent_of_their_mean_size": 33.7}, "B2GP-PLYP-D3(BJ) against ωB97M-V": {"on_each_member's_sign": {"agree": 5, "disagree": 1}, "on_each_pair's_order": {"agree": 13, "disagree": 2}, "mean_difference": -0.205, "mean_absolute_difference_as_percent_of_the_mean_size": 20.4, "mean_absolute_difference_in_changes_between_members_as_percent_of_their_mean_size": 28.0}, "CCSD(T) against ωB97M-V": {"on_each_member's_sign": {"agree": 6, "disagree": 0}, "on_each_pair's_order": {"agree": 14, "disagree": 0, "too_close_to_tell": 1}, "mean_difference": 0.287, "mean_absolute_difference_as_percent_of_the_mean_size": 28.1, "mean_absolute_difference_in_changes_between_members_as_percent_of_their_mean_size": 10.4}}}]}